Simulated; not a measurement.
{"formula": "Na4Ac3SbS8", "space_group": "R-3m", "property": "electric field gradients and quadrupole couplings", "method": {"name": "r²SCAN+rVV10", "program": "dft", "known_error": "In our tests on 74 crystals, 83 quadrupole couplings of various elements lay typically 10% from the measured ones, and within 25% four times in five, though small ones can be far off."}, "notes": ["The gradients are for atoms at rest. Vzz is the tensor's principal value of largest size. A coupling is the size of eQVzz/h, for the isotope's tabulated quadrupole moment Q (Stone, IAEA, INDC(NDS)-0833, 2021). A site's number counts its element's sites in the structure's order.", "Spin–orbit coupling is left out, which can move the gradients at and beside Sb. In our tests it moved some heavy elements' by next to nothing, and Bi's in Bi₂Se₃ by over half.", "We haven't compared a gradient at Ac with measurement, so the known error doesn't cover it.", "The remaining notes are on the crystal's structure and ground state.", "The gap in r²SCAN+rVV10 is typically 20 to 30% too narrow, by our tests."], "structure": {"cell": {"a": 8.502, "c": 19.809}, "sites": [["Na", "3a", 0, 0, 0], ["Na", "9e", 0.5, 0, 0], ["Ac", "9d", 0.5, 0, 0.5], ["Sb", "3b", 0, 0, 0.5], ["S", "6c", 0, 0, 0.2496], ["S", "18h", 0.1584, 0.8416, 0.5802]], "relaxed_in": "r²SCAN+rVV10", "starting_structure": "a calculated one from the Alexandria database"}, "values": {"sites": {"Na1": {"Vzz_1e21_V_per_m2": 0.186, "asymmetry": 0.0, "isotope": "23Na", "quadrupole_coupling_size_MHz": 0.467, "highest_NQR_line_MHz": 0.234}, "Na2": {"Vzz_1e21_V_per_m2": -0.168, "asymmetry": 0.47, "isotope": "23Na", "quadrupole_coupling_size_MHz": 0.422, "highest_NQR_line_MHz": 0.219}, "Ac": {"Vzz_1e21_V_per_m2": 15.2, "asymmetry": 0.22}, "Sb": {"Vzz_1e21_V_per_m2": -1.55, "asymmetry": 0.0, "Vzz_axis": "along c", "isotope": "121Sb", "quadrupole_coupling_size_MHz": 20.4, "highest_NQR_line_MHz": 6.11}, "S1": {"Vzz_1e21_V_per_m2": 0.43, "asymmetry": 0.0, "isotope": "33S", "quadrupole_coupling_size_MHz": 0.725, "highest_NQR_line_MHz": 0.362}, "S2": {"Vzz_1e21_V_per_m2": 8.52, "asymmetry": 0.02, "isotope": "33S", "quadrupole_coupling_size_MHz": 14.3, "highest_NQR_line_MHz": 7.15}}}, "ground_state": {"method": "r²SCAN+rVV10", "program": "dft", "energy_above_hull_meV_per_atom": 40, "magnetic_order": "none"}, "notes_on_the_results": {"notes": ["By Löwdin's projections, Sb's p orbital along the axis of Vzz holds 0.74 electrons, and the two across it 0.71 each on average. These counts move charge from anions to cations, so they compare only between sites with like neighbours, and to about 0.03 electron. In our tests an imbalance of under 0.2 electron followed the gradient poorly."]}, "run_times": {"this_property": ["r²SCAN+rVV10 single point with electric field gradients (16 atoms, 98 k-points): 65 s on 4 vCPUs (Intel Xeon).", "r²SCAN+rVV10 single point (16 atoms, 98 k-points): 40 s on 4 vCPUs (Intel Xeon).", "Together these used 7.0 vCPU-minutes."]}}